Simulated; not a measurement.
{"formula": "RhAs3", "space_group": "Im-3", "property": "pair of antisites", "of": {"defect": "As and Rh on each other's sites", "charge": 0}, "method": {"name": "r²SCAN supercell, relaxed in a fixed cell", "program": "dft", "known_error": "It wasn't checked against measurement; in our tests larger cells changed it by up to 0.52 eV, and may change it by more where the two atoms aren't neighbours or leave their sites."}, "notes": ["Two nearby atoms of unlike elements, from among As and Rh, were exchanged in a supercell of 64 atoms that repeats every 12.0 Å, and all atoms were relaxed in the fixed cell."], "caution": "The crystal's structure or ground state is in some doubt; see the notes after the results.", "values": {"energy_to_exchange_two_nearby_atoms_eV": 4.5}, "structure": {"cell": {"a": 8.499}, "sites": [["Rh", "8c", 0.25, 0.25, 0.25], ["As", "24g", 0, 0.1457, 0.3485]], "relaxed_in": "r²SCAN", "starting_structure": "a measured one from the Crystallography Open Database"}, "ground_state": {"method": "r²SCAN", "program": "dft", "energy_above_hull_meV_per_atom": 0, "magnetic_order": "none"}, "notes_on_the_results": {"notes": ["The pair is As–Rh (2.45 Å), whose exchange takes 4.50 eV.", "The mean distance to the atoms that were nearest to each site goes from 2.49 to 2.46 Å with Rh on As's site (3 As and 1 Rh, which end at 2.37 to 2.65 Å) and from 2.45 to 2.57 Å with As on Rh's site (1 Rh and 5 As, which end at 2.43 to 2.69 Å).", "A learned potential (PET-OMat) gave DFT its first guess, and found no other low minimum by pushing the atoms around this pair, leaving aside any in which it goes back.", "The remaining notes are on the crystal's structure and ground state.", "The ground state's bands, in r²SCAN, touch or overlap only slightly, and that functional can close a real gap."]}, "run_times": {"this_property": ["The learned potential PET-OMat, relaxations of a supercell with an antisite pair (64 atoms, 1 defect position): 27 s on 16 vCPUs (AMD EPYC).", "r²SCAN relaxation in a fixed cell, 2 runs (64 atoms, 16 k-points): 84 s (4 steps) and 2.1 min (7 steps) on 16 vCPUs (AMD EPYC).", "r²SCAN single point, 4 runs: from 10 s (16 atoms, 500 k-points) to 4.6 min (64 atoms, 5×5×5 k-mesh) on 16 vCPUs (AMD EPYC), summing to 9.3 min.", "r²SCAN single point (16 atoms, 4×4×4 k-mesh): 9 s on 4 vCPUs (AMD EPYC).", "Together these used 3.5 vCPU-hours.", "Its runs, timed or not, include those on the perfect crystal."]}}